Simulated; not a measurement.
{"formula": "AgSnGeS4", "space_group": "Imma", "property": "band gap", "method": {"name": "HSE06, without phonons or spin–orbit coupling, but for the values that name the coupling", "program": "dft", "known_error": "In our tests HSE06 closed several narrow gaps, of up to 0.3 eV, and an optical one of 0.75 eV. A zero can also be false where the real crystal has a lower symmetry."}, "notes": ["The calculation keeps the crystal's symmetry, so it could miss a gap that needs orbitals or charges to order, or atoms to pair."], "values": {"band_gap_eV": 0.0, "band_gap_with_spin_orbit_eV": 0.0}, "structure": {"cell": {"a": 7.407, "b": 7.668, "c": 10.689}, "sites": [["Ag", "4e", 0, 0.25, 0.6401], ["Sn", "4a", 0, 0, 0], ["Ge", "4c", 0.25, 0.25, 0.25], ["S", "8h", 0, 0.021, 0.2393], ["S", "8i", 0.2364, 0.25, 0.0081]], "relaxed_in": "r²SCAN", "starting_structure": "a calculated one from the Alexandria database"}, "ground_state": {"method": "r²SCAN", "program": "dft", "energy_above_hull_meV_per_atom": 101, "band_gap_eV": 0.0, "band_gap_with_spin_orbit_eV": 0.0, "magnetic_order": "none"}, "notes_on_the_results": {"notes": ["When HSE06 is made self-consistent with spin–orbit coupling, there is still no gap."]}, "run_times": {"this_property": ["HSE06 single point with band energies (14 atoms, 48 k-points, bands at 7 k-points): 37 s on 16 vCPUs (AMD EPYC).", "HSE06 single point (14 atoms, 48 k-points): 20 s on 16 vCPUs (AMD EPYC).", "r²SCAN+SOC single point with band energies (14 atoms, 5×5×5 k-mesh, with a search for the band edges over many further k-points): 26 s on 16 vCPUs (AMD EPYC).", "HSE06+SOC single point with band energies (14 atoms, 48 k-points, bands at 2 k-points): 2.8 min on 32 vCPUs (AMD EPYC).", "Together these used 1.9 vCPU-hours."]}}